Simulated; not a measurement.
{"formula": "BaRu3O12", "space_group": "R3c", "property": "orbital make-up of the electronic states", "method": {"name": "r²SCAN, with Löwdin's projections of the states", "program": "our DFT code", "known_error": "In our tests on 61 crystals, our DFT code and VASP agreed within 0.05 eV on a centre and 1 point on a share nine times in ten, but another choice of orbitals often changes a share by 10 to 60% of itself, and typically moves a centre by 0.1 eV, or by 0.3 for an early metal's d and 0.7 for a metal's p."}, "notes": ["Our DFT code projects the states on free atoms' orbitals, made orthogonal by Löwdin's method, and our own script averages over energy, so counts and shares are approximate.", "A shell's centre is the mean energy of the middle 80% of its filled states, over all its element's atoms, and its marks are the means around their 10% and 90% points. Its count includes its share of the bonds, so a formally empty shell has one too.", "What a shell has below the lowest energy that is counted, as in the 2s bands of N, O and F, is left out, so its count can be short.", "Energies are from the Fermi level, and states are counted down to −12 eV, or −17 for Ba 5p. A shell may have gaps between its marks, so its centre is a mean and needn't be a level. Weight in a distant band can pull a mark far out, and the centre too.", "Densities of states are of both spins, and are converged to about 5%, except beside narrow peaks and in dips. Those at the Fermi level are averaged over about 0.1 eV, so beside a steep edge they take in its tail.", "The rest of the states lies in shells that aren't named, such as most elements' outer s, or in no orbital, as between the atoms. Most metals' empty p shells aren't projected on, so their neighbours' counts and shares take in part of that weight.", "The empty d shell of Ba is projected on for the shares, and not for the counts.", "The d shell of Ba is wide enough to take in part of the neighbours' states, so its weight at the Fermi level can be too high.", "These states are calculated without spin–orbit coupling, which would split Ba 5p.", "The remaining notes are on the crystal's structure and ground state.", "Without a U, r²SCAN can turn an insulating oxide or halide with moments into a metal.", "r²SCAN can give a metal moments that are too large, or that the real one lacks, and can choose the wrong order."], "caution": "The crystal's structure or ground state is in some doubt; see the notes after the results.", "values": {"filled_shells": {"Ba 5p": {"electrons_per_atom": 5.9, "centre_eV": -12.17, "lower_mark_eV": -12.2, "upper_mark_eV": -10.9}, "Ru 4d": {"electrons_per_atom": 5.1, "centre_eV": -7.16, "lower_mark_eV": -7.5, "upper_mark_eV": -5.5}, "O 2p": {"electrons_per_atom": 4.6, "centre_eV": -4.27, "lower_mark_eV": -7.3, "upper_mark_eV": -2.9}}, "states_at_the_fermi_level_per_eV_per_atom": 0.75, "mean_states_per_eV_per_atom_in_ranges_from_the_fermi_level": {"−1.5 to 0 eV": 0.085, "−0.3 to 0 eV": 0.43, "0 to 0.3 eV": 0.58, "0 to 1.5 eV": 0.41}, "shares_at_the_fermi_level_percent": {"O 2p": 59, "Ru 4d": 37, "Ba 5d": 1, "the rest": 3}, "states_at_the_fermi_level_per_eV_per_atom_of_its_element": {"Ba 5d": 0.15, "Ru 4d": 1.48, "O 2p": 0.6}}, "structure": {"cell": {"a": 8.869, "c": 31.232}, "sites": [["Ba", "6a", 0, 0, 0], ["Ru", "18b", 0.01, 0.318, 0.1051], ["O", "18b", 0.0273, 0.4727, 0.8175], ["O", "18b", 0.0686, 0.2346, 0.0629], ["O", "18b", 0.0915, 0.5375, 0.0978], ["O", "18b", 0.093, 0.5397, 0.4468]], "relaxed_in": "r²SCAN", "starting_structure": "a calculated one from the Alexandria database"}, "ground_state": {"method": "r²SCAN", "program": "our DFT code", "energy_above_hull_meV_per_atom": 123, "magnetic_order": "ferromagnetic", "kind_of_order_is_decided_in_this_method": false}, "notes_on_the_results": {"notes": ["Within 1.5 eV of the Fermi level the density of states, per eV and atom and averaged over about 0.1 eV, is highest (0.94) at +0.35 eV. It stays above half of that from +0.18 to +0.88 eV. Unaveraged, it is under 0.002, as in a gap or a very light band, from about −2.68 to −0.18 eV.", "The remaining notes are on the crystal's structure and ground state.", "The magnetic order is undecided, since the lowest states are too close to rank with confidence.", "The ground state's Fermi level lies about 0.1 eV above a gap of about 2.6 eV, with 4 electrons between them for every 32 atoms."]}, "run_times": {"this_property": ["Our DFT code, r²SCAN single point with density of states, 2 runs (32 atoms, 5×5×5 k-mesh, 9×9×9 k-mesh for the density of states, spin-polarised): 4.3 min each on 16 vCPUs (AMD EPYC).", "Of these, the runs added for the analysis of the shells (methods run: r²SCAN) used 68 vCPU-minutes.", "Of these, the runs added for the analysis of the Fermi level (methods run: r²SCAN) used 70 vCPU-minutes.", "A calculation may also rest on runs that weren't added for it."]}}